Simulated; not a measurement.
{"formula": "Sc2Co5B4", "space_group": "Fmmm", "property": "magnetic ground state among collinear orders", "method": {"name": "r²SCAN", "program": "dft", "known_error": "On metals of V to Ni other than oxides and halides in our tests, it told rightly whether a magnet has a net moment or is an antiferromagnet in 82 of 96, made strong magnets' net moments 14% too large on average, and gave moments to 13 of 22 that have no magnetic order. Its competing phases and elements may have used any of our builds. Put on one zero, their energies agreed within 0.13 meV per atom in nine of ten, but about one magnetic run in fifty ended in another state."}, "notes": ["r²SCAN puts the magnetic metals Cr, Fe and Co too low in energy beside many of their compounds, so one that has been made can seem unstable, most of all where that element is among its competing phases."], "structure": {"cell": {"a": 4.907, "b": 8.78, "c": 10.549}, "sites": [["Sc", "8i", 0, 0, 0.3598], ["Co", "4a", 0, 0, 0], ["Co", "8e", 0.25, 0.25, 0], ["Co", "8f", 0.25, 0.25, 0.25], ["B", "16m", 0, 0.1499, 0.135]], "relaxed_in": "r²SCAN", "starting_structure": "a calculated one from the Alexandria database"}, "values": {"magnetic_order": "none", "kind_of_order_is_decided_in_this_method": true, "net_moment_μB_per_formula_unit": 0.0}, "ground_state": {"method": "r²SCAN", "program": "dft", "energy_above_hull_meV_per_atom": 32}, "notes_on_the_results": {"notes": ["No lower state came from starting with parallel or opposed spins."]}}